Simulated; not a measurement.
{"formula": "LaMnN3", "space_group": "Cmcm", "property": "relaxed structure and formation energy", "method": {"name": "r²SCAN", "program": "dft", "known_error": "On compounds other than oxides and halides in our tests, it missed measured formation enthalpies by 0.06 eV per atom and volumes by 1.6% on average. Its competing phases and elements may have used any of our builds. Put on one zero, their energies agreed within 0.13 meV per atom in nine of ten, but about one magnetic run in fifty ended in another state."}, "notes": ["A learned potential took the relaxation's first steps, and DFT finished it. No distortion of lower symmetry was looked for, except any that an order of spins or orbitals brings, so the crystal may be unstable against one.", "The hull is built from a list of measured and predicted phases of these elements, in the same method. Most of those were relaxed by a learned potential and then loosely by DFT, which in a few left the potential's cell as it was.", "In our tests the cohesive energies of 22 transition metals missed by 0.4 eV per atom on average, and a compound carries its elements' errors in proportion.", "A label such as N1 counts that element's sites, in the structure's order.", "r²SCAN can choose the wrong magnetic order, or give one to a crystal that really has none."], "caution": "Some of these results are doubtful; see the notes after them.", "structure": {"cell": {"a": 4.012, "b": 12.126, "c": 5.489}, "sites": [["La", "4c", 0, 0.3779, 0.25], ["Mn", "4c", 0, 0.0982, 0.25], ["N", "4a", 0, 0, 0], ["N", "8g", 0.1584, 0.6985, 0.25]], "relaxed_in": "r²SCAN", "before_relaxation": {"source": "a calculated one from the Alexandria database", "space_group": "Cmcm", "cell": {"a": 4.036, "b": 12.225, "c": 5.326}, "sites": [["La", "4c", 0, 0.3697, 0.25], ["Mn", "4c", 0, 0.0932, 0.25], ["N", "4a", 0, 0, 0], ["N", "8g", 0.1592, 0.693, 0.25]]}}, "values": {"formation_energy_eV_per_atom": -0.782, "energy_above_hull_meV_per_atom": 150, "cohesive_energy_eV_per_atom": 5.09, "band_gap_eV": 0.05, "gap_is_direct": false, "least_direct_gap_eV": 0.27, "density_g_per_cm3": 5.87, "volume_Å3_per_atom": 13.35, "magnetic_order": "antiferromagnetic", "kind_of_order_is_decided_in_this_method": true, "net_moment_μB_per_formula_unit": 0.0, "dimensions_of_bonding": 3, "is_polar": false, "nearest_neighbours_Å": {"N–N": 1.27, "Mn–N": 1.82, "La–N": 2.57}, "neighbours": {"La": "10 N (2 at 2.57, 4 at 2.85 and 4 at 2.97 Å), 7 Mn (2 at 3.34, 1 at 3.39 and 4 at 3.41 Å) and 4 La (2 at 4.01 and 2 at 4.04 Å) [2 more N at 3.42 Å]", "Mn": "4 N (2 at 1.82 and 2 at 1.83 Å) and 7 La (2 at 3.34, 1 at 3.39 and 4 at 3.41 Å) [MnN₄ tetrahedron, angles 97 to 116°]", "N1": "2 Mn at 1.82 Å (180° apart) and 4 La at 2.85 Å", "N2": "1 N at 1.27 Å, 1 Mn at 1.83 Å (N–N–Mn 138°) and 3 La (1 at 2.57 and 2 at 2.97 Å)"}, "shortest_distances_of_other_pairs_Å": {"Mn–Mn": 3.63}, "lowest_mixture_of_other_formulas": [{"formula": "La2MnN4", "space_group": "Pnma", "share_of_atoms": 0.7, "formation_energy_eV_per_atom": -1.161, "structure_is_from": "Alexandria"}, {"formula": "MnN", "space_group": "Fm-3m", "share_of_atoms": 0.2, "formation_energy_eV_per_atom": -0.587, "structure_is_from": "the Materials Project"}, {"formula": "N2", "space_group": "Pa-3", "share_of_atoms": 0.1, "formation_energy_eV_per_atom": -0.016, "structure_is_from": "the Materials Project"}], "energy_above_that_mixture_meV_per_atom": 150}, "notes_on_the_results": {"notes": ["Through its 10 N, La shares edges with 10 La and 7 Mn, and corners with 4 La. Through its 4 N, Mn shares edges with 7 La, and corners with 2 Mn (Mn–N–Mn 180°).", "The formation energy is relative to double hcp La, antiferromagnetic δ-Mn (lower in r²SCAN than its usual form) and N₂ molecules.", "Another structure of this formula, one from the Materials Project in space group C2/m, lies 66 meV per atom below the crystal. That structure has a formation energy of −0.848 eV per atom and 14.2 Å³ per atom, and is listed with 10 atoms in its primitive cell. On its own mesh of k-points, that structure's gap is 1.0 eV in r²SCAN (a full calculation may find another magnetic order, and a gap that differs by about 1 eV).", "The band gap is indirect, from a point near k = (0.2, 1, 0) to a point near k = (0.23, 0, 0). The least direct gap lies at a point near k = (0.14, 1, 0). Here k is in the reciprocal axes of the conventional cell.", "Calculated moments can open a gap as narrow as this crystal's in one that is really a metal, as r²SCAN's do in TaSe₂, though a real gap may also be wider."]}, "run_times": {"relaxation_and_ground_state": ["The learned potential PET-OMat, first guess at the structure, which DFT may not use (10 atoms): 8 s on 4 vCPUs (Intel Xeon).", "r²SCAN single point, 10 runs (10 atoms): from 17 s (648 k-points) to 47 s (320 k-points, spin-polarised, light settings) on 4 vCPUs (Intel Xeon), summing to 4.4 min.", "r²SCAN single point, 19 runs (spin-polarised): from 9 s (10 atoms, 420 k-points, light settings) to 44 s (20 atoms, 192 k-points, light settings) on 16 vCPUs (Intel Xeon), summing to 6.7 min.", "r²SCAN relaxation, 5 runs: from 13 s (10 atoms, 320 k-points, 6 steps) to 39 s (20 atoms, 140 k-points, spin-polarised, 7 steps) on 16 vCPUs (Intel Xeon), summing to 2.4 min.", "r²SCAN single point with band energies, 3 runs (10 atoms, 648 k-points, spin-polarised): from 33 s (bands at 10 k-points) to 61 s (bands at 263 k-points) on 16 vCPUs (Intel Xeon), summing to 2.1 min.", "Together these used 3.3 vCPU-hours."]}}